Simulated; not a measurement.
{"title": "The resistivity that dilute Ru adds to NiSi", "method": "Plane-wave PAW DFT in our DFT code, at 570 eV with a Fermi–Dirac smearing of 0.1 eV. In a small cell of 64 sites, r²SCAN relaxed each defect from one or more shaken starts with no symmetry, and the lowest end was searched for lower electronic and magnetic states in each functional but LAK, which is run without spin, and only where r²SCAN finds no moment. A moment that gains under 0.01 eV is dropped. That form, and up to two within 0.2 eV of it, were then relaxed with their symmetry held in a large cell of 192 sites at the crystal's own lattice, which chose between them. The resistivity is that of a lone defect in the infinite metal, to all orders in the large cell's self-consistent potential (on 3×3×3 k-points), and is averaged over its equivalent sites and orientations. One at.% is one defect for each 100 of the crystal's atoms. PBEsol, RPBE and LAK take the same structure, scaled to their own volume of the crystal. It's the cold, dilute limit, with no phonons, clusters or Kondo effect, and with no spin–orbit coupling unless that is named.", "our tests": "In our r²SCAN tests on about ten symmetric defects in six good metals, a denser mesh or a smearing of 0.04 eV changed the resistivity by at most 2%, and a cell of half the size by at most 4% (or 5% for one very weak scatterer). On 28 impurities' places, about twice as many fresh starts of the same kinds found nothing lower by more than about 0.01 eV, but other kinds of start often did. The functionals' spread is no bound on the error. Where H, B, C, N, O, F, P, S, Cl or Ar stands for a host atom, it was also searched from farther off that site. That found a lower form or pair at about one site in five, as their records say. Other guests had that search only in a few roomy hosts. About 600 of the searched sites also had a wider search in VASP, which led to a still lower form or pair at about 4% of them, so some of the rest probably have one too.", "lab check": "This method passed its lab check on elemental metals. The main method differed from the measured residual resistivities of 67 solutes and vacancies, in 12 elemental metals, by 30% on average, where our limit for passing is 35%. The 6 vacancies were off by a factor of 1.6 on average (5 too high), and the 12 solutes in cobalt by a factor of 1.6 on average (11 too low). The worst was a magnetic solute, too low by a factor of 4.9 in r²SCAN, but within a quarter in three other functionals. The main method differed from 6 less certain values, among them Ru's only two, by a factor of 2.3 on average. We found no measurement for Rh, Ir or a compound.", "host": {"formula": "NiSi", "structure": "MnP type", "space group": "Pnma (62)", "a, b and c in r²SCAN, Å": [5.112, 3.343, 5.573]}, "defects": [{"defect": "Ru on the Ni site", "the added resistivity in the dilute limit, in µΩ·cm per at.%, as a mean over directions": {"r²SCAN": 9.82, "PBEsol": 9.51, "RPBE": 9.68, "LAK": 10.2}, "the methods' range, as % of their mean": 7, "that resistivity along each axis, in r²SCAN": {"a": 8.71, "b": 9.04, "c": 11.7}, "that resistivity from the small cell, in r²SCAN": {"relaxed": 9.85, "with the host's atoms left on their sites": 8.92}, "the relaxed defect, in r²SCAN": {"nearest atoms' distances from it, Å (and those of their sites in the perfect crystal)": ["1 Si at 2.31 (2.26)", "2 Si at 2.35 (2.31)", "1 Si at 2.40 (2.37)", "2 Si at 2.41 (2.39)", "1 Ni at 2.68 (2.64)", "1 Ni at 2.70 (2.65)", "2 Ni at 2.75 (2.69)"], "largest move of a host atom, Å": 0.06, "swelling of the crystal at a fixed number of sites, Å³, from the stress": 4.7, "Bader charge, e": -1.08, "host atoms' median Bader charges, e": {"Ni": -0.52, "Si": 0.52}}, "search": {"starts": 1}}, {"defect": "Ru on the Si site", "the added resistivity in the dilute limit, in µΩ·cm per at.%, as a mean over directions": {"r²SCAN": 26.6, "PBEsol": 27.0, "RPBE": 27.5, "LAK": 26.2}, "the methods' range, as % of their mean": 5, "that resistivity along each axis, in r²SCAN": {"a": 19.5, "b": 25.9, "c": 34.3}, "that resistivity from the small cell, in r²SCAN": {"relaxed": 27.0, "with the host's atoms left on their sites": 38.6}, "the relaxed defect, in r²SCAN": {"nearest atoms' distances from it, Å (and those of their sites in the perfect crystal)": ["2 Ni at 2.42 (2.02)", "2 Si at 2.50 (2.69)", "1 Si at 2.56 (2.75)", "2 Ni at 2.60 (2.47)", "1 Ni at 2.66 (2.71)", "1 Ni at 2.72 (2.70)", "1 Ni at 2.93 (3.03)", "1 Si at 2.96 (3.12)", "2 Si at 2.99 (3.05)"], "largest move of a host atom, Å": 0.41, "distance from the site's middle, Å": 0.47, "swelling of the crystal at a fixed number of sites, Å³, from the stress": 1.6, "Bader charge, e": -0.28, "host atoms' median Bader charges, e": {"Ni": -0.52, "Si": 0.52}}, "search": {"starts": 1}, "doubts": ["Some of these results are doubtful; see the notes after them."], "notes_on_the_results": {"doubts": ["In r²SCAN it lies 1.4 eV above two separate defects, Ru on the Ni site and Ni on the Si site, so it's probably only metastable against parting into those."]}}], "where it sits": {"about": "Each place's energy over the lowest one's, in eV, with any host atom that it replaces returned to the crystal. Vibrations are left out, and this doesn't say how much dissolves. The energies depend on the host's chemical potentials, and are given at the two outer bounds, where one of its own point defects costs nothing. A compound that forms a second phase first can stop an eV or more short of either. A functional is left out if those defects lack it, or if in it they would form by themselves. A place that is lowest at both bounds is lowest at any composition, and otherwise these don't settle it.", "at the bound that is rich in Ni": {"on the Ni site": {"r²SCAN": 0.0, "PBEsol": 0.0, "RPBE": 0.0}, "on the Si site": {"r²SCAN": 1.38, "PBEsol": 1.28, "RPBE": 1.32}}, "at the bound that is rich in Si": {"on the Ni site": {"r²SCAN": 0.0, "PBEsol": 0.0, "RPBE": 0.0}, "on the Si site": {"r²SCAN": 5.59, "PBEsol": 5.41, "RPBE": 5.07}}, "halfway between those": {"on the Ni site": {"r²SCAN": 0.0, "PBEsol": 0.0, "RPBE": 0.0}, "on the Si site": {"r²SCAN": 3.48, "PBEsol": 3.35, "RPBE": 3.19}}}, "series": ["The resistivity of Ru in place of an atom in conductors for wiring", "The resistivity of foreign atoms on the Ni site of NiSi", "The resistivity of foreign atoms on the Si site of NiSi"], "structures, in r²SCAN": {"crystal": {"primitive vectors, Å": [[0.0, -3.3428, 0.0], [-5.1118, 0.0, 0.0], [0.0, 0.0, -5.5733]], "atoms, Å": ["Ni -5.0729 -2.5071 -1.7332", "Ni -2.5949 -0.8357 -4.5198", "Ni -0.039 -0.8357 -3.8401", "Ni -2.517 -2.5071 -1.0535", "Si -4.1978 -2.5071 -5.1098", "Si -3.47 -0.8357 -2.3232", "Si -0.914 -0.8357 -0.4635", "Si -1.6419 -2.5071 -3.2501"], "supercell, in primitive vectors": [[-3, 2, 0], [-3, -2, 0], [3, 0, 2]]}, "Ru on the Ni site": {"place in the crystal, Å": [-5.073, -2.507, -1.733], "nearest atoms, from there": ["Ru -0.005 0 -0.005", "Si -1.715 0 -1.561", "Si -0.96 1.692 1.31", "Si -0.96 -1.692 1.31", "Si 0.872 0 2.227", "Si 1.624 -1.675 -0.611", "Si 1.624 1.675 -0.611", "Ni -2.603 0 0.67", "Ni 2.606 0 0.684", "Ni -0.076 1.716 -2.154", "Ni -0.076 -1.716 -2.154", "Ni 0.001 -3.338 0.001", "Ni 0.001 3.338 0.001", "Si 0.871 0 -3.362", "Si 3.453 0 -1.532", "Ni -0.079 -1.688 3.502", "Ni -0.079 1.688 3.502", "Si -3.524 1.681 -0.596", "Si -3.524 -1.681 -0.596", "Si -1.689 3.335 -1.513", "Si -1.689 -3.335 -1.513", "Ni 2.477 1.668 2.8", "Ni 2.477 -1.668 2.8", "Si 0.879 3.34 2.204", "Si 0.879 -3.34 2.204", "Ni 2.492 -1.671 -2.799", "Ni 2.492 1.671 -2.799"]}, "Ru on the Si site": {"place in the crystal, Å": [-4.198, -2.507, -5.11], "nearest atoms, from there": ["Ru -0.211 0 0.417", "Ni 1.672 0 -1.463", "Ni -0.867 0 -2.222", "Si -1.717 -1.576 -0.814", "Si -1.717 1.576 -0.814", "Ni 1.668 -1.798 0.556", "Ni 1.668 1.798 0.556", "Ni -1.075 2.042 1.393", "Ni -1.075 -2.042 1.393", "Si -2.448 0 1.654", "Si 2.447 0 1.719", "Si 0.711 -1.694 2.699", "Si 0.711 1.694 2.699", "Si 0.73 1.649 -2.75", "Si 0.73 -1.649 -2.75", "Si 0.028 -3.359 -0.043", "Si 0.028 3.359 -0.043", "Ni -0.852 0 3.273", "Ni -3.422 0 -1.5", "Si 3.3 1.676 -0.953", "Si 3.3 -1.676 -0.953", "Ni -3.535 1.727 0.59", "Ni -3.535 -1.727 0.59", "Ni -0.873 3.318 -2.189", "Ni -0.873 -3.318 -2.189", "Ni 1.705 3.363 -1.545", "Ni 1.705 -3.363 -1.545"]}}, "run_times": ["r²SCAN relaxation of the perfect crystal in our DFT code (8 atoms): 19 s on 8 vCPUs (AMD EPYC).", "r²SCAN relaxations from several starts, without symmetry, in our DFT code, 2 runs (64 atoms): 695 to 822 s each on 16 vCPUs (Intel Xeon, Intel Xeon Platinum 8488C).", "r²SCAN search for lower electronic states in our DFT code, 2 runs (64 atoms): 559 to 946 s each on 16 vCPUs (Intel Xeon, Intel Xeon 6975P-C).", "PBEsol stresses of the perfect crystal, for its volume, in our DFT code (8 atoms): 35 s on 8 vCPUs (AMD EPYC).", "PBEsol search for lower electronic states in our DFT code, 2 runs (64 atoms): 217 to 221 s each on 16 vCPUs (Intel Xeon, Intel Xeon 6975P-C).", "RPBE stresses of the perfect crystal, for its volume, in our DFT code (8 atoms): 35 s on 8 vCPUs (AMD EPYC).", "RPBE search for lower electronic states in our DFT code, 2 runs (64 atoms): 206 to 328 s each on 16 vCPUs (AMD EPYC 9755, Intel Xeon).", "r²SCAN relaxation in our DFT code, 2 runs (192 atoms): 465 to 967 s each on 16 vCPUs (Intel Xeon).", "r²SCAN residual resistivity in our DFT code, 6 runs (64 to 192 atoms): 142 to 759 s each on 16 vCPUs (AMD EPYC, Intel Xeon 6975P-C).", "PBEsol residual resistivity in our DFT code, 2 runs (192 atoms): 221 to 478 s each on 16 vCPUs (AMD EPYC, Intel Xeon 6975P-C).", "RPBE residual resistivity in our DFT code, 2 runs (192 atoms): 258 to 451 s each on 16 vCPUs (AMD EPYC, Intel Xeon).", "LAK stresses of the perfect crystal, for its volume, in our DFT code (8 atoms): 39 s on 8 vCPUs (AMD EPYC).", "LAK residual resistivity in our DFT code, 2 runs (192 atoms): 721 to 1,281 s each on 16 vCPUs (Intel Xeon, Intel Xeon 6975P-C).", "r²SCAN single point on the perfect supercell in our DFT code, 2 runs (64 to 192 atoms): 13 to 29 s each on 16 vCPUs (AMD EPYC).", "PBEsol single point on the perfect supercell in our DFT code (192 atoms): 24 s on 16 vCPUs (AMD EPYC).", "RPBE single point on the perfect supercell in our DFT code (192 atoms): 25 s on 16 vCPUs (AMD EPYC).", "r²SCAN stresses of the perfect crystal, for its volume, in our DFT code (8 atoms): 59 s on 8 vCPUs (AMD EPYC)."]}